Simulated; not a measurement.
{"what": "One Ar atom of 15 eV hits bare W(110), along the normal, as an ion from a plasma would", "aimed_at": "point 1 of an evenly scattered sequence", "series": "Other records change one of the energy, the projectile, the angle, the aim and the surface.", "method": "Born–Oppenheimer dynamics on r²SCAN forces from plane-wave PAW DFT in VASP, at a cutoff of 400 eV, with the PAW files W_sv_GW and Ar_GW, the Γ point, Gaussian smearing of 0.2 eV and no dipole correction. Our script moved the atoms by velocity Verlet, with a varying time step. The slab was relaxed in r²SCAN, to forces of 0.03 eV/Å, and starts at rest, with no thermal or zero-point motion. The Ar arrives as a neutral atom with 15 eV far from the surface, and stands for an ion that has been neutralised on its way in. The atoms at the slab's back are on weak springs, with friction and a mass of at least 16 daltons, so that they take up the shock as a deep solid would. Atoms over 5.4 Å to the side of the first contact have a weaker friction, which takes up what would have spread sideways, unless the projectile has touched them or they're off their sites. Spin-polarised states are tried as atoms come loose, but only for H and for those with two or more unpaired electrons when free, and not always for fast ones, which can be taken out from 1 Å beyond a bond's length. If a trial's state is lower, and the atom or group that gains the moment is loose, that gets the difference back as motion, having been pulled back by too high a state. Otherwise the difference is lost. Whatever comes clear of the slab is taken out of the cell, and its energy is corrected for the rest of its way by calculating it and the slab apart. The run ends 60 fs after the last atom had 1 eV or was on its way out, or at a limit of time or steps. It goes on for up to 510 fs after the hardest collision while a halogen, or a projectile heavier than He, is driven in and most of the energy is potential, since it may then rebound. If a bond has changed, an atom other than H is over 2 Å from its place, or the slab has gained or lost an atom, it's then relaxed with its back held, which is a sudden quench.", "surface": "The slab was cut from the bulk crystal, with 5 atomic layers. The lowest 2 are held at the bulk's places. For this impact it was repeated sideways, to 2.17 times the area. The cell is W₁₃₀, over 184 Å², and 8.9 Å thick. Here only 26 atoms count as its back, and the rest are free.", "known_errors": "This is one trajectory, and no yield or mean. The first collision changes smoothly with the aim and the energy, but what leaves and what damage stays can change wholly with a shift of a few tenths of an Å, as a real surface's vibrations would bring. The surface is undamaged, where one under a plasma is soon disordered. The electrons stay in their ground state, so an ion's neutralisation energy and any heating of the electrons are left out. The usual cells' sizes and frictions were tested with the learned potential NEP89 and a ZBL repulsion, on 780 impacts of Ar at 25 to 75 eV on 13 surfaces, against cells of about 800 to 1,500 atoms, which for the amorphous ones were wider but no deeper. The projectile's fate was the same in 97%, and the energy that it kept differed by a mean 0.4% of the impact's. Where either cell lost an atom off its top, both lost as many in about 70%. The counts of broken bonds differed by 28% of their mean. In r²SCAN this method passed our check against measured scattering and trapping of noble gases on Pt and W, which doesn't test damage or sputtering. For Xe of 4 to 14 eV on Pt(111), the 89 of 96 trajectories that left at the measured angles lost a mean 47% of their energy, against 53% measured at 800 K (Rettner, Barker and Bethune, Phys. Rev. Lett. 67, 2183 (1991), read off a later replot). Their mean error was 11% of the loss, and 34% of its larger changes, of which 94% had the right sign. That met the mark that we had set beforehand. Of He atoms of 8, 15 and 25 eV on W(100), in a narrower cell of 64 atoms with the c(2×2) reconstruction, 0 of 32, 4 of 32, 9 of 32 weren't reflected, which a thin slab and a short run overstate, against 1%, 6%, 20% measured (van Gorkum and Kornelsen, Radiat. Eff. 52, 25 (1980)). That met the mark that we had set beforehand.", "depths": "Depths count down from the host's top, which is the highest atom of its own elements in the slab at rest, outside any loose molecule, and are negative above that. Bonds are judged by distance.", "first_atoms_near_the_line_of_flight_in_r²SCAN": [{"atom": "W", "depth_Å": 0.0, "off_the_line_by_Å": 0.87, "bonded_to": "10 W", "its_shortest_bond_Å": 2.67, "Bader_charge_e": -0.06}, {"atom": "W", "depth_Å": 2.15, "off_the_line_by_Å": 0.84, "bonded_to": "14 W", "its_shortest_bond_Å": 2.67, "Bader_charge_e": 0.05}, {"atom": "W", "depth_Å": 4.4, "off_the_line_by_Å": 0.87, "bonded_to": "14 W", "its_shortest_bond_Å": 2.74, "Bader_charge_e": 0.01}, {"atom": "W", "depth_Å": 6.64, "off_the_line_by_Å": 0.84, "bonded_to": "14 W", "its_shortest_bond_Å": 2.67, "Bader_charge_e": 0.05}], "outcome_in_r²SCAN": "The Ar is reflected, and keeps 9.32 eV (62.2% of its energy). Nothing else leaves within 270 fs. No bond is left broken or new.", "the_trajectory_in_r²SCAN": {"fs": 270, "steps": 91, "the_projectile's_greatest_depth_Å": -1.33, "its_closest_approaches_Å": {"W": 1.72}, "what_came_clear": [{"what": "Ar", "through": "the top", "clear_after_fs": 123, "kinetic_energy_far_away_eV": 9.32, "degrees_from_the_normal": 44, "turned_by_degrees": 136, "cost_of_the_rest_of_its_way_when_taken_out_eV": 0.02}], "greatest_kinetic_energy_of_one_of_the_slab's_atoms_eV": {"W": {"in_the_trajectory": 4.14, "from_a_head-on_collision_of_two_free_atoms": 8.8}}, "where_the_energy_is_at_the_end_eV": {"the_motion_of_all_that_left": 9.32, "the_motion_of_all_that_stayed": 2.18, "potential_energy": 2.63, "taken_up_by_friction": 0.88, "lost_by_the_total's_error": -0.02}, "some_steps": {"columns": ["fs", "the projectile's depth, Å", "its kinetic energy, eV", "its nearest atom, Å", "the slab's kinetic energy, eV", "the potential energy, eV"], "rows": [[1.3, -4.19, 15.02, "W 4.28", 0.0, -0.03], [8.9, -3.54, 14.98, "W 3.65", 0.0, -0.01], [16.6, -2.89, 14.77, "W 3.02", 0.0, 0.2], [24.4, -2.24, 13.76, "W 2.40", 0.0, 1.21], [32.9, -1.61, 7.66, "W 1.84", 0.17, 7.13], [37.0, -1.41, 3.21, "W 1.72", 0.98, 10.88], [47.9, -1.39, 5.86, "W 2.16", 4.27, 4.85], [59.5, -1.7, 7.45, "W 2.31", 3.9, 3.67], [80.0, -2.57, 9.01, "W 2.97", 2.14, 3.88], [89.8, -3.04, 9.24, "W 3.44", 2.26, 3.53], [99.5, -3.5, 9.33, "W 3.82", 2.29, 3.4], [118.8, -4.45, 9.34, "W 4.52", 1.65, 4.01], [162.3, null, null, null, 2.11, 3.45], [246.3, null, null, null, 2.41, 2.64]]}}, "the_hardest_collision": {"about": "The step with the greatest force on the projectile, before anything had left. Its potential energy counts from the slab at rest and the projectile far away, and is a single point in each method on r²SCAN's structures. ", "fs": 37.0, "depth_Å": -1.41, "nearest_atom": "W", "distance_Å": 1.72, "r²SCAN_force_eV_per_Å": 35.3, "the_projectile's_kinetic_energy_eV": 3.21, "potential_energy_eV": {"r²SCAN": 10.88, "r²SCAN+rVV10": 10.66, "PBEsol": 10.09, "RPBE": 11.56}, "the_methods'_spread": "1.47 eV, which is 10% of the impact's energy"}, "starting_structure": {"about": "36 atoms at and beneath the first contact, relaxed in r²SCAN. All places are in Cartesian Å, with x and y from the aim, and z from the host's top. The line of flight crosses x = y = 0 at z = 2.00.", "cell": [[8.579, -10.784, 0.0], [13.821, 4.044, 0.0], [0.0, 0.0, 22.9]], "atoms": ["W -0.59 -0.64 0.00", "W -0.11 2.05 0.00", "W 2.27 0.71 0.00", "W 1.80 -1.99 0.00", "W -2.97 0.70 0.00", "W -1.06 -3.34 0.00", "W -3.45 -1.99 0.00", "W -2.49 3.40 0.00", "W 2.75 3.40 0.00", "W 4.66 -0.64 0.00", "W 0.37 4.75 0.00", "W 1.32 -4.69 0.00", "W 4.18 -3.34 0.00", "W 5.13 2.05 0.00", "W -5.35 2.05 0.00", "W -5.83 -0.64 0.00", "W 0.84 0.03 -2.15", "W -1.54 1.38 -2.15", "W -2.02 -1.32 -2.15", "W 0.37 -2.67 -2.15", "W 1.32 2.73 -2.15", "W 3.23 -1.32 -2.15", "W 3.70 1.38 -2.15", "W -1.06 4.07 -2.15", "W -4.40 0.03 -2.15", "W -2.49 -4.01 -2.15", "W -3.92 2.73 -2.15", "W 2.75 -4.01 -2.15", "W -0.11 -5.36 -2.15", "W -0.59 -0.64 -4.40", "W -0.11 2.05 -4.40", "W 2.27 0.70 -4.40", "W 1.80 -1.99 -4.40", "W -2.97 0.70 -4.40", "W -1.06 -3.34 -4.40", "W -3.45 -1.99 -4.40"]}, "run_times": ["r²SCAN relaxation in VASP, 2 runs (130 atoms): 6,508 to 8,967 s each on 32 vCPUs (AMD EPYC).", "single points of a free atom or molecule in VASP, in several spin states (r²SCAN) (1 atoms): 32 s on 16 vCPUs (AMD EPYC).", "a leg of a r²SCAN trajectory in VASP, 2 runs (131 atoms): 4,715 to 12,034 s each on 32 vCPUs (AMD EPYC).", "single points in VASP (r²SCAN, r²SCAN+rVV10, PBEsol, RPBE), 2 runs (130 to 131 atoms): 1,243 to 1,585 s each on 32 vCPUs (AMD EPYC, Intel Xeon).", "single points of a free atom or molecule in VASP, in several spin states (r²SCAN, r²SCAN+rVV10, PBEsol, RPBE) (1 atoms): 54 s on 16 vCPUs (AMD EPYC).", "r²SCAN single point in VASP, with Bader's charges by critic2 (130 atoms): 938 s on 32 vCPUs (AMD EPYC)."]}